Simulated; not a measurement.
{"formula": "Sb2S3", "space_group": "C2/m", "property": "Seebeck coefficient against doping and temperature", "of": {"carriers": "electrons"}, "method": {"name": "Boltzmann equation at a constant relaxation time, on r²SCAN's bands with spin–orbit coupling and without rVV10", "program": "The DFT code and BoltzTraP2 26.3.1", "known_error": "In our only tests with gaps over 1 eV in r²SCAN, on three oxides and TiCoSb, whose gaps reach 2.2 eV, it fell short of all 14 measured coefficients, typically by a third. Our checks add no k-points between the lines that a note describes, so a value can occasionally be off by several times what they show, above all where many bands cross near an edge, as in a supercell."}, "notes": ["Each mass is that of one parabolic band with as many electrons and the same conductivity or Seebeck coefficient.", "The values without an axis are for grains of all orientations side by side. In so low a symmetry the axes are the conductivity's principal ones, which are found anew at each doping and temperature.", "While one sign of carrier conducts, the coefficient depends on how the relaxation time changes with energy, and not on its length. The second set of values has scattering in proportion to the density of states, which in doped crystals missed measurements by more, nearly always falling short, and sometimes had the wrong sign.", "The highest power factor is sought among the dopings of 10¹⁷ to 10²¹ per cm³ that give the coefficient the carriers' own sign, and leave the Fermi level within 0.5 eV of the gap.", "Doping only moves the Fermi level in the static crystal's bands, which is crude at 10²¹ per cm³. Phonon drag and polarons are left out, and whether the crystal can be so doped or so heated isn't calculated.", "The remaining notes are on the crystal's structure and ground state.", "The gap in r²SCAN+rVV10 is typically 20 to 30% too narrow, by our tests."], "caution": "The crystal's structure or ground state is in some doubt; see the notes after the results.", "structure": {"cell": {"a": 14.374, "b": 3.793, "c": 9.482, "beta": 97.82}, "sites": [["Sb", "4i", 0.0068, 0, 0.2928], ["Sb", "4i", 0.2461, 0, 0.6832], ["S", "4i", 0.1509, 0, 0.1715], ["S", "4i", 0.3533, 0, 0.5034], ["S", "4i", 0.4301, 0, 0.1468]], "relaxed_in": "r²SCAN+rVV10", "starting_structure": "a guess, made by putting other elements into another crystal's structure, and relaxing or resizing it with learned potentials"}, "values": {"net_doping_per_cm3": [1e+18, 1e+19, 1e+20, 1e+21], "seebeck_coefficient_microvolt_per_K": {"300 K": [-483, -290, -126, -22], "600 K": [-582, -385, -197, -47], "900 K": [-630, -435, -241, -74]}, "seebeck_coefficient_with_scattering_by_density_of_states_microvolt_per_K": {"300 K": [-420, -230, -75, 1], "600 K": [-515, -319, -137, -3], "900 K": [-568, -371, -180, -17]}, "seebeck_coefficient_by_axis_microvolt_per_K": {"best conducting": {"300 K": [-466, -272, -145, -26], "600 K": [-607, -409, -219, -53], "900 K": [-650, -455, -260, -81]}, "second": {"300 K": [-499, -307, -106, -18], "600 K": [-557, -360, -176, -37], "900 K": [-611, -415, -224, -62]}, "third": {"300 K": [-488, -295, -121, -11], "600 K": [-570, -372, -176, -38], "900 K": [-604, -412, -216, -68]}}, "conductivity_over_relaxation_time_1e18_per_ohm_m_s": {"300 K": [0.053, 0.53, 5.3, 35], "600 K": [0.05, 0.5, 4.9, 32], "900 K": [0.044, 0.44, 4.2, 28]}, "conductivity_over_relaxation_time_by_axis_1e18_per_ohm_m_s": {"best conducting": {"300 K": [0.067, 0.66, 6.8, 65], "600 K": [0.067, 0.67, 7.0, 58], "900 K": [0.066, 0.65, 6.5, 51]}, "second": {"300 K": [0.059, 0.6, 5.8, 28], "600 K": [0.053, 0.52, 4.8, 25], "900 K": [0.042, 0.41, 3.9, 22]}, "third": {"300 K": [0.032, 0.32, 3.3, 12], "600 K": [0.03, 0.3, 2.8, 12], "900 K": [0.024, 0.24, 2.2, 11]}}, "undoped_seebeck_coefficient_microvolt_per_K": {"600 K": -569, "900 K": -361}, "undoped_seebeck_coefficient_with_scattering_by_density_of_states_microvolt_per_K": {"600 K": -1027, "900 K": -666}, "undoped_seebeck_coefficient_by_axis_microvolt_per_K": {"best conducting": {"600 K": -590, "900 K": -386}, "second": {"600 K": -958, "900 K": -458}, "third": {"600 K": -107, "900 K": -201}}, "undoped_conductivity_over_relaxation_time_1e18_per_ohm_m_s": {"600 K": 3.2e-05, "900 K": 0.0038}, "undoped_conductivity_over_relaxation_time_by_axis_1e18_per_ohm_m_s": {"best conducting": {"600 K": 4.3e-05, "900 K": 0.0057}, "second": {"600 K": 2.8e-05, "900 K": 0.0031}, "third": {"600 K": 2.5e-05, "900 K": 0.0027}}, "undoped_carriers_of_each_sign_per_cm3": {"600 K": 470000000000000.0, "900 K": 6.3e+16}, "fermi_level_above_the_conduction_band_bottom_eV": {"300 K": [-0.08, -0.01, 0.08, 0.31], "600 K": [-0.21, -0.09, 0.05, 0.3], "900 K": [-0.38, -0.2, -0.01, 0.27]}, "conductivity_mass_in_electron_masses": {"300 K": [0.53, 0.54, 0.53, 0.81], "600 K": [0.56, 0.57, 0.58, 0.88], "900 K": [0.64, 0.65, 0.67, 0.99]}, "seebeck_mass_in_electron_masses": {"300 K": [0.92, 0.94, 1.0, 0.73], "600 K": [0.99, 0.99, 1.0, 0.78], "900 K": [0.98, 0.98, 0.98, 0.86]}, "highest_power_factor_over_relaxation_time_1e10_W_per_m_K2_s": {"300 K": 8.4, "600 K": 20, "900 K": 28}, "doping_at_that_power_factor_per_cm3": {"300 K": 1e+20, "600 K": 2e+20, "900 K": 2e+20}, "seebeck_coefficient_at_that_power_factor_microvolt_per_K": {"300 K": -115, "600 K": -156, "900 K": -171}, "gap_of_these_bands_eV": 1.33}, "ground_state": {"method": "r²SCAN+rVV10", "program": "dft", "energy_above_hull_meV_per_atom": 41, "magnetic_order": "none"}, "notes_on_the_results": {"notes": ["The bands have a gap of 1.33 eV, against a gap of 1.37 eV without spin–orbit coupling.", "Within 0.3 eV of their bottom, the conduction bands have minima at a point near k = (0.83, 0, −0.06) (2 valleys), at a point near k = (0.17, 0, 0.25) (2 valleys, 0.06 eV higher) and at the zone-boundary point k = (1, 0, 0) (one valley, 0.25 eV higher). Here k is in the reciprocal axes of the conventional cell. Valleys with a barrier of under 15 meV between them count as one. Where two bands cross, the interpolation can make the crossing look like a valley.", "The sums count the calculated bands' states within 1.2 eV of the band edges, with BoltzTraP2's limit on the Fermi function's argument (fd._FD_XMAX) set to 60. For the second set, our script finds the mean squared velocity at each energy in bins of 0.005 meV, on up to eight randomly shifted k-meshes.", "BoltzTraP2 interpolated the bands from 849 k-points that symmetry leaves distinct, and misses further points near the edges by about 1 meV. The crystal's lattice planes lie up to 9.4 Å apart, so each k-point near a band edge was put on a line of 12 across the zone, at right angles to those planes. As a check, the sums were repeated with lines of half as many, and with a Fourier series that is smoother from one line to the next, each time with other random shifts. That changes the given tables of Seebeck coefficients and conductivities by 5% or less, with a coefficient's size taken as at least 86 μV/K and at most 500.", "The undoped values hang on the gap, and the coefficient above all on the assumption that electrons and holes have the same relaxation time. At 600 and 900 K they hold only for a perfect crystal, since a real one's defects can outnumber so few carriers. At 300 K so few carriers cross the gap that they aren't given.", "The remaining notes are on the crystal's structure and ground state.", "Started from a learned potential's guess instead, DFT relaxes the crystal into another form, with space group C2/m and 24.91 Å³ per atom, which is 13 meV per atom lower.", "The crystal lies 41 meV per atom above another structure of this formula, one from the Materials Project in space group Pnma."]}, "run_times": {"this_property": ["r²SCAN single point, 2 runs (10 atoms): 8 s (40 k-points) and 14 s (144 k-points) on 4 vCPUs (AMD EPYC).", "r²SCAN single point with band energies (10 atoms, 40 k-points, bands at 98 k-points): 8 s on 16 vCPUs (AMD EPYC).", "r²SCAN single point with band energies, 3 runs (10 atoms, 40 k-points): from 8 s (bands at 10 k-points) to 13 s (bands at 65 k-points) on 4 vCPUs (AMD EPYC), summing to 34 s.", "r²SCAN+SOC single point with band energies, 5 runs (10 atoms, 40 k-points): from 16 s (bands at 43 k-points) to 82 s (bands at 225 k-points) on 16 vCPUs, summing to 4.3 min.", "BoltzTraP2, band interpolation and Boltzmann transport, 3 runs (10 atoms, 9 bands): from 13 s (669 irreducible k-points) to 16 s (849 irreducible k-points) on 4 vCPUs (AMD EPYC), summing to 44 s.", "BoltzTraP2, band interpolation and search for valleys (10 atoms, 9 bands, 405 irreducible k-points): 6 s on 4 vCPUs (AMD EPYC).", "Together these used 78 vCPU-minutes."]}}